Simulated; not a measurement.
{"formula": "Mn3Cr9S16", "space_group": "R3m", "property": "electric field gradients and quadrupole couplings", "method": {"name": "r²SCAN", "program": "dft", "known_error": "In our tests on 74 crystals, none a known magnet or with a U, 83 quadrupole couplings lay typically 10% from the measured ones, but small ones can be far off, and in four salts with nearly degenerate d orbitals Fe's Mössbauer splittings were mostly 1.6 to 3 times too large."}, "notes": ["The gradients are for atoms at rest. Vzz is the tensor's principal value of largest size. A coupling is the size of eQVzz/h, for the isotope's tabulated quadrupole moment Q (Stone, IAEA, INDC(NDS)-0833, 2021). A site's number counts its element's sites in the structure's order.", "The gradients are those of the magnetic state, whose order, uneven filling of the orbitals or slight distortion can give a site a gradient or an asymmetry that the structure's symmetry forbids. Where it makes a site's atoms differ, the largest is given. An NQR line leaves out the hyperfine field of that order, which would split it.", "The remaining notes are on the crystal's structure and ground state.", "Without a U, r²SCAN can turn an insulating sulfide or selenide with moments into a metal, as r²SCAN did GaV₄S₈ in our tests, though most such metals had no gap in HSE06 either.", "r²SCAN can give a metal moments that are too large, or that the real one lacks, and can choose the wrong order."], "caution": "Some of these results are doubtful; see the notes after them.", "values": {"sites": {"Mn1": {"Vzz_1e21_V_per_m2": 0.27, "asymmetry": 0.0, "Vzz_axis": "along c (towards a neighbouring S)", "isotope": "55Mn", "quadrupole_coupling_size_MHz": 2.18, "highest_NQR_line_MHz": 0.653}, "Mn2": {"Vzz_1e21_V_per_m2": -0.08, "asymmetry": 0.0, "Vzz_axis": "along c (towards a neighbouring S)", "isotope": "55Mn", "quadrupole_coupling_size_MHz": 0.601, "highest_NQR_line_MHz": 0.18}, "Mn3": {"Vzz_1e21_V_per_m2": 0.2, "asymmetry": 0.0, "Vzz_axis": "along c (towards a neighbouring S)", "isotope": "55Mn", "quadrupole_coupling_size_MHz": 1.6, "highest_NQR_line_MHz": 0.479}, "Cr1": {"Vzz_1e21_V_per_m2": -0.65, "asymmetry": 0.0, "isotope": "53Cr", "quadrupole_coupling_size_MHz": 2.36, "highest_NQR_line_MHz": 1.18}, "Cr2": {"Vzz_1e21_V_per_m2": 9.19, "asymmetry": 0.0, "isotope": "53Cr", "quadrupole_coupling_size_MHz": 33.3, "highest_NQR_line_MHz": 16.7}, "Cr3": {"Vzz_1e21_V_per_m2": -0.95, "asymmetry": 0.0, "isotope": "53Cr", "quadrupole_coupling_size_MHz": 3.45, "highest_NQR_line_MHz": 1.72}, "Cr4": {"Vzz_1e21_V_per_m2": -1.13, "asymmetry": 0.62, "isotope": "53Cr", "quadrupole_coupling_size_MHz": 4.09, "highest_NQR_line_MHz": 2.17}, "Cr5": {"Vzz_1e21_V_per_m2": -0.96, "asymmetry": 0.4, "isotope": "53Cr", "quadrupole_coupling_size_MHz": 3.49, "highest_NQR_line_MHz": 1.79}, "S1": {"Vzz_1e21_V_per_m2": 0.74, "asymmetry": 0.0, "isotope": "33S", "quadrupole_coupling_size_MHz": 1.23, "highest_NQR_line_MHz": 0.617}, "S2": {"Vzz_1e21_V_per_m2": 0.4, "asymmetry": 0.0, "isotope": "33S", "quadrupole_coupling_size_MHz": 0.674, "highest_NQR_line_MHz": 0.337}, "S3": {"Vzz_1e21_V_per_m2": 2.58, "asymmetry": 0.0, "isotope": "33S", "quadrupole_coupling_size_MHz": 4.33, "highest_NQR_line_MHz": 2.16}, "S4": {"Vzz_1e21_V_per_m2": 0.98, "asymmetry": 0.0, "isotope": "33S", "quadrupole_coupling_size_MHz": 1.64, "highest_NQR_line_MHz": 0.82}, "S5": {"Vzz_1e21_V_per_m2": 0.67, "asymmetry": 0.34, "isotope": "33S", "quadrupole_coupling_size_MHz": 1.12, "highest_NQR_line_MHz": 0.571}, "S6": {"Vzz_1e21_V_per_m2": 0.45, "asymmetry": 0.83, "isotope": "33S", "quadrupole_coupling_size_MHz": 0.757, "highest_NQR_line_MHz": 0.42}, "S7": {"Vzz_1e21_V_per_m2": 0.46, "asymmetry": 0.24, "isotope": "33S", "quadrupole_coupling_size_MHz": 0.768, "highest_NQR_line_MHz": 0.388}, "S8": {"Vzz_1e21_V_per_m2": 0.49, "asymmetry": 0.14, "isotope": "33S", "quadrupole_coupling_size_MHz": 0.822, "highest_NQR_line_MHz": 0.412}}}, "structure": {"cell": {"a": 7.168, "c": 34.781}, "sites": [["Mn", "3a", 0, 0, 0], ["Mn", "3a", 0, 0, 0.1244], ["Mn", "3a", 0, 0, 0.4998], ["Cr", "3a", 0, 0, 0.3116], ["Cr", "3a", 0, 0, 0.6245], ["Cr", "3a", 0, 0, 0.8125], ["Cr", "9b", 0.1664, 0.8336, 0.3949], ["Cr", "9b", 0.1663, 0.8337, 0.8958], ["S", "3a", 0, 0, 0.1929], ["S", "3a", 0, 0, 0.4312], ["S", "3a", 0, 0, 0.6916], ["S", "3a", 0, 0, 0.932], ["S", "9b", 0.1515, 0.8485, 0.7684], ["S", "9b", 0.1527, 0.8473, 0.2691], ["S", "9b", 0.1812, 0.8188, 0.022], ["S", "9b", 0.1815, 0.8185, 0.5225]], "relaxed_in": "r²SCAN", "starting_structure": "a guess, made by putting other elements into another crystal's structure, and relaxing or resizing it with learned potentials"}, "ground_state": {"method": "r²SCAN", "program": "dft", "energy_above_hull_meV_per_atom": 13, "magnetic_order": "ferrimagnetic", "kind_of_order_is_decided_in_this_method": false}, "notes_on_the_results": {"notes": ["By Löwdin's projections, Mn1's d orbitals hold 5.32 electrons, and dxy + dx²−y² − (dxz + dyz)/2 − dz² is 0.00, with z along the axis of Vzz; Mn2's d orbitals hold 5.32 electrons, and dxy + dx²−y² − (dxz + dyz)/2 − dz² is 0.00, with z along the axis of Vzz; Mn3's d orbitals hold 5.37 electrons, and dxy + dx²−y² − (dxz + dyz)/2 − dz² is 0.00, with z along the axis of Vzz. These counts move charge from anions to cations, so they compare only between sites with like neighbours, and to about 0.03 electron. A positive imbalance makes Vzz more positive, but uneven p orbitals, which aren't counted, often outweigh it.", "At Cr1, Cr2, Cr3, Cr4, Cr5, S1, S2, S3, S4, S5, S6, S7 and S8, a coarser mesh of k-points may change the gradient by up to a quarter, or by 0.04 × 10²¹ V/m² where it is small.", "Where the asymmetry is near 1, Vzz's sign and axis say little.", "The remaining notes are on the crystal's structure and ground state.", "The magnetic order is undecided, since the lowest states are too close to rank with confidence.", "The Cr ions lie on a symmetry axis and, by a rough count from the net moment, may have their d level partly filled, and no run started from a Jahn–Teller distortion that alternates from ion to ion. So r²SCAN could have missed a gap that needs such a distortion, or an order of the orbitals or charges.", "The ground state's Fermi level lies about 0.3 eV below a gap of about 0.6 eV, with 1 hole between them for every 28 atoms."]}, "run_times": {"this_property": ["r²SCAN single point with electric field gradients, 2 runs (28 atoms, spin-polarised): 77 s (108 k-points) and 2.1 min (196 k-points) on 16 vCPUs (AMD EPYC).", "r²SCAN single point (28 atoms, 196 k-points, spin-polarised): 1.9 min on 16 vCPUs (AMD EPYC).", "Together these used 84 vCPU-minutes."]}}